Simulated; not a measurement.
{"formula": "MgSiSe3", "space_group": "P2_1/c", "property": "orbital make-up of the electronic states", "method": {"name": "r²SCAN+rVV10, with Löwdin's projections of the states", "program": "our DFT code", "known_error": "In our tests on 61 crystals, our DFT code and VASP agreed within 0.05 eV on a centre and 1 point on a share nine times in ten, but another choice of orbitals often changes a share by 10 to 60% of itself, and typically moves a centre by 0.1 eV, or by 0.3 for an early metal's d and 0.7 for a metal's p."}, "notes": ["Our DFT code projects the states on free atoms' orbitals, made orthogonal by Löwdin's method, and our own script averages over energy, so counts and shares are approximate.", "A shell's centre is the mean energy of the middle 80% of its filled states, over all its element's atoms, and its marks are the means around their 10% and 90% points. Its count includes its share of the bonds, so a formally empty shell has one too.", "Energies are from the valence-band top, and states are counted down to −17 eV. A shell may have gaps between its marks, so its centre is a mean and needn't be a level. Weight in a distant band can pull a mark far out, and the centre too.", "The shares of the highest filled and the lowest empty state are means over any states that are degenerate with them. Those within 0.3 eV can differ, since a flatter band nearby can outweigh that state.", "These states are calculated without spin–orbit coupling, which would split Se 4p.", "The remaining notes are on the crystal's structure and ground state.", "The gap in r²SCAN+rVV10 is typically 20 to 30% too narrow, by our tests."], "caution": "Some of these results are doubtful; see the notes after them.", "structure": {"cell": {"a": 6.73, "b": 6.97, "c": 11.86, "beta": 113.36}, "sites": [["Mg", "4e", 0.2513, 0.152, 0.2311], ["Si", "4e", 0.1336, 0.6069, 0.1225], ["Se", "4e", 0.1204, -0.0046, 0.7979], ["Se", "4e", 0.2184, 0.1546, 0.5248], ["Se", "4e", 0.3786, 0.6652, 0.6407]], "relaxed_in": "r²SCAN+rVV10", "starting_structure": "a calculated one from the Alexandria database"}, "values": {"filled_shells": {"Si 3p": {"electrons_per_atom": 2.3, "centre_eV": null, "lower_mark_eV": null, "upper_mark_eV": -2.5}, "Se 4p": {"electrons_per_atom": 4.7, "centre_eV": -2.43, "lower_mark_eV": -5.5, "upper_mark_eV": -0.6}}, "shares_within_0.3_eV_of_the_valence_band_top_percent": {"Se 4p": 96, "Si 3p": 1, "the rest": 3}, "shares_within_0.3_eV_of_the_conduction_band_bottom_percent": {"Se 4p": 43, "Si 3p": 12, "the rest": 45}, "shares_of_the_highest_filled_state_percent": {"Se 4p": 97, "Si 3p": 1, "the rest": 3}, "shares_of_the_lowest_empty_state_percent": {"Se 4p": 44, "Si 3p": 10, "the rest": 46}}, "ground_state": {"method": "r²SCAN+rVV10", "program": "our DFT code", "energy_above_hull_meV_per_atom": 94, "magnetic_order": "none"}, "notes_on_the_results": {"notes": ["Part of Si 3p lies far down, among the s bands, which pull its lower mark down to −13.1 eV, and can pull its centre too, which comes out at −6.16 eV, so neither is given as a value.", "The rest of the states lies in shells that aren't named, such as most elements' outer s, or in no orbital, as between the atoms. At the conduction-band bottom it is so large that the named shells are a poor description. Most metals' empty p shells aren't projected on, so their neighbours' counts and shares take in part of that weight."]}, "run_times": {"this_property": ["Our DFT code, r²SCAN+rVV10 single point with density of states (20 atoms, 48 k-points, 360-point k-mesh for the density of states): 53 s on 16 vCPUs (AMD EPYC)."]}}